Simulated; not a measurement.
{"film": "amorphous In–Ga–Zn oxide (In:Ga:Zn = 1:3:2)", "defect": "one H in an oxygen vacancy", "series": "Single H atoms in oxygen vacancies in amorphous In–Ga–Zn oxide (In:Ga:Zn = 1:3:2), from site to site", "method": "Plane-wave PAW DFT in our DFT code, at the one k-point (¼, ¼, ¼) and at the film's own fixed lattice. r²SCAN found the structures, with the middle of a smooth cutoff at 330 eV in the searches and then at 540 eV. HSE06, DD-PBE0 and HISS are single points at those structures, at 510 eV. DD-PBE0 has 1/ε∞ = 0.294 of exact exchange, by the film's calculated ε∞, and HISS is a double range-separated hybrid. An even number of electrons was relaxed without spin, and then tested for a lower magnetic state in r²SCAN, but in the hybrids only at saddles with a narrow gap. \"HSE06, relaxed\" is no single point, but has each structure converged again in HSE06. At each charge DFT relaxed starting structures about the site, and for a full shell that stayed there a learned potential proposed more. The lowest form at the site was taken, which needn't be the lowest in the cell. Where hops were searched, it then settled, step by step, into any lower minimum that it reaches with its electrons kept, either over less than 0.2 eV or, if that minimum is no hop away, by a way no higher than its lowest hop. Values are for the settled form unless they say otherwise. Only forms with the H on metal were searched, and a hydroxyl beside trapped electrons may lie lower. Further electrons count as the defect's if a metal within 4.2 Å of the H has a good share of them, so their trap may be a new bond beside it. Some starts at −1 moved metals or an O by 1 to 3 Å to make room for one, and how fast such a form arises is unknown. The learned potential followed up only the first round of those starts, and only where that gave a new or lower form. A formation energy has the Fermi level at the conduction edge, counts O from ½O₂ and H from ½H₂ at rest, and has Kumagai and Oba's correction for a charge's images. A level (q/q′) is the Fermi level at which those charges tie. Levels are counted from the same method's conduction edge in the perfect cell, with its atoms at rest, so a negative one is in the gap and a positive one in the band. That edge is at Γ, from a 2×2×2 mesh. Electrons that spread over more than a quarter of the atoms are the band's, and give no value. Atoms' shares and charges, lengths and harmonic wavenumbers are r²SCAN's. A free energy adds the ideal gas and three modes for each atom that comes or goes, and no other change in the film's vibrations or edges. To see whether the glass itself had relaxed, each full shell's form was undone, with any missing O put back in the best of up to 25 holes. A form one hop away wasn't, and may include such a gain. It's the end of one of the lowest few hops, and others may end lower. In, Ga and Zn count as bonded to O within 2.65, 2.35 and 2.5 Å, and to H within 2.45, 2.2 and 2.25. A bond to O is broken or made if it passes that by 0.15 Å on both sides. Coordinates are in Å from the O, the vacant site, the H or the middle of two H.", "film's_making": "The film is modelled by 8 cubic, periodic and stoichiometric cells of 168 atoms, with no surface and no hydrogen of their own. A learned potential cooled each from a melt, at 10 K/ps from 1,900 to 700 K, at no pressure. r²SCAN relaxed the cells to zero pressure, though a cube keeps a shear stress of about 1 GPa, and aged them: it put a vacancy (neutral, and +2) or a proton at each O, or a hydride beside each metal atom, relaxed, undid that and relaxed again, and kept any form that was over 0.04 eV lower with no O–O or metal–metal bond. A wider search can still find lower ones. A sputtered or ALD film isn't made so, and its structure may differ.", "known_errors": "At 34 sites r²SCAN's search was repeated with twice the effort and another seed. Of their 60 forms, 49 kept their energy within 0.05 eV. Seven came out lower, by up to 0.4 eV (about 30% of r²SCAN's gap), and four higher, by up to 0.75. Forms in five compositions were relaxed again in cells eight times as large, in r²SCAN at the lower cutoff and with no new search. Some bare vacancies then gave their electrons to the band, and fell by 0.4 to 1.5 eV (30% of r²SCAN's gap or more), so the small cell can hold forms that a film wouldn't. They were all three neutral ones whose filled level lay within 0.3 eV of the conduction edge, three of 13 from there to 0.7, and seven of nine at +1 within 0.6, but none of 13 deeper forms. With electrons kept at the defect, 39 levels moved by 0.05 eV (root mean square; 4% of that gap), and 81 formation energies by 0.06, but 20 others, in which more than five atoms move over 0.5 Å, by 0.18 (15%). At the same structures, 16 r²SCAN levels differed in VASP by 0.04 eV, and 40 formation energies by 0.07 (root mean squares; 3 and 5% of the gap). From each method's conduction edge, 29 levels lay on average 0.57 eV higher in r²SCAN than in the RPA with G₀W₀'s edge, and 0.40 higher in HSE06 (19 and 14% of G₀W₀'s gap). DD-PBE0's and HISS's differed from the RPA's by 2 and 5% of it (root mean squares), though their gaps are 17% wider. Those tests were made before starts that rearrange the film were added at −1. With about twice the starts, that form's energy then stayed within 0.05 eV at 11 of 16 sites, fell at two, by up to 0.7 eV (about half of r²SCAN's gap), and rose at three, by up to 0.5. In cells eight times as large, 20 forms with two electrons trapped beside one H were relaxed again too. Five of the nine whose filled level lay over r²SCAN's conduction edge or within 0.3 eV of it gave them to the band, but none of 11 deeper ones. With their electrons kept, their levels moved by 0.05 eV (root mean square; 3% of r²SCAN's gap). ", "lab_check": "We found no measured thermodynamic level or formation energy of this defect in an amorphous film, so those and their trends with composition are unchecked. In crystalline ZnO, r²SCAN makes H on an O site a shallow donor, as is observed. Five of hydrogen's harmonic wavenumbers in crystalline ZnO and In₂O₃ were 5.3% from measured ones in r²SCAN (root mean square, with the stretches' anharmonicity taken out), which just misses our bar of 5%. This defect's two were 8% low and 5% high. HSE06's gap of amorphous InGaZnO₄ is 21% under measured ones, and DD-PBE0's and HISS's are 8 to 9% over.", "cell": {"atoms": "In12 Ga36 Zn24 O96", "side_Å": 12.82, "film's_density_g/cm³": 5.48}, "site": "cell 1, site 87 (In2GaZn), an O that was chosen at random, apart from its cell's others", "that_O_in_the_perfect_film": {"its_metals_(and_how_many_O_each_has)": "Ga at 2.02 Å (6 O), In at 2.06 Å (5 O), In at 2.08 Å (5 O), Zn at 2.31 Å (5 O)", "Bader_charge_e": -1.26, "electron's_potential_energy_over_the_mean_at_O_eV": 0.2, "atoms_within_3.5_Å_xyz": "O 0.00 0.00 0.00; Ga -0.87 -1.58 -0.92; In 0.93 1.55 -0.97; In 1.33 -1.26 0.98; Zn -1.88 0.16 1.34; O -2.51 -0.88 -0.24; O -0.42 -2.56 0.74; O 0.89 -1.90 -1.71; O -0.42 0.81 2.61; O -0.85 2.34 -1.55; O 2.87 0.49 0.43; O -1.06 -0.27 -2.86; O 1.63 0.83 -2.86"}, "cell's_gap_eV": {"r²SCAN": 1.62, "HSE06": 2.77, "DD-PBE0": 3.9, "HISS": 3.68, "HSE06, relaxed": 2.83}, "calculated_static_permittivity_in_the_correction": 11.3, "charges": [{"charge": "+1", "starting_structures": "24", "hydrogen_is": "H on metal", "hydrogen": [{"nearest_O_Å": 2.605, "its_metals": "In at 1.82 Å (3 O), In at 1.99 Å (4 O)", "Bader_charge_e": -0.43}], "from_the_chosen_site_Å": 0.43, "film's_change": {"furthest_move": "O by 0.33 Å", "bonds_broken": "1 Zn–O"}, "atoms_within_3.5_Å_xyz": "H 0.00 0.00 0.00; In 0.59 1.40 -1.01; In 1.04 -1.37 1.01; Ga -1.26 -1.95 -0.94; O 2.54 0.26 0.52; O -0.79 0.52 2.46; O 0.48 -2.04 -1.68; O -0.68 -2.62 0.74; O -2.65 -0.89 -0.27; O -1.24 2.11 -1.49; Zn -2.47 -0.10 1.51; O 1.23 0.64 -2.88; O -1.45 -0.49 -2.85", "H's_wavenumbers_cm⁻¹": [1486, 928, 621], "formation_energy_eV": {"r²SCAN": 3.08, "HSE06": 3.09, "DD-PBE0": 3.57, "HISS": 3.6, "HSE06, relaxed": 3.13}, "of_which_the_images'_correction_in_r²SCAN_eV": 0.13, "to_add_for_a_free_energy_eV": {"for its O, against 0.2 bar of O₂": {"100 °C": -0.4}, "for its H, against 0.05 bar of H₂": {"100 °C": 0.3, "250 °C": 0.42}, "note": "Those two gases can't be in equilibrium together. In H₂, water sets a far lower potential for O, which wasn't calculated."}}, {"charge": "0", "starting_structures": "8, of which 7 gave electrons to the conduction band", "hydrogen_is": "H on metal", "hydrogen": [{"nearest_O_Å": 2.492, "its_metals": "In at 1.80 Å (4 O), Zn at 2.13 Å (4 O)", "Bader_charge_e": -0.44}], "trapped_electrons": {"of_the_highest_filled_level": "In with 4 O has 29% (and gains 0.45 e), In with 4 O has 9% (and gains 0.16 e)", "closest_of_those_metals": "In–In at 3.30 Å, against 3.45 in the perfect film"}, "from_the_chosen_site_Å": 2.42, "film's_change": {"furthest_move": "In by 0.69 Å", "move_over_0.5_Å": "1 In", "bonds_broken": "1 In–O and 1 Zn–O"}, "trapped_electrons'_Kohn–Sham_level_eV": {"r²SCAN": -0.79, "HSE06": -1.44, "DD-PBE0": -2.45, "HISS": -2.03, "HSE06, relaxed": -1.42}, "formation_energy_eV": {"r²SCAN": 4.39, "HSE06": 4.16, "DD-PBE0": 4.19, "HISS": 4.36, "HSE06, relaxed": 4.16}}, {"charge": "−1", "starting_structures": "72, of which 45 gave electrons to the conduction band and 3 trapped their charge elsewhere in the film", "hydrogen_is": "H on metal", "hydrogen": [{"nearest_O_Å": 2.516, "its_metals": "In at 1.79 Å (4 O), Zn at 2.11 Å (4 O)", "Bader_charge_e": -0.44}], "trapped_electrons": {"of_the_highest_filled_level": "In with 3 O has 24% (and gains 0.69 e), In with 4 O has 14% (and gains 0.40 e)", "closest_of_those_metals": "In–In at 2.91 Å, against 3.45 in the perfect film"}, "from_the_chosen_site_Å": 2.47, "film's_change": {"furthest_move": "In by 0.66 Å", "move_over_0.5_Å": "1 In and 1 O", "bonds_broken": "1 In–O"}, "atoms_within_3.5_Å_xyz": "H 0.00 0.00 0.00; In -1.13 1.18 0.72; Zn -0.53 -1.77 1.03; O 0.96 0.38 -2.30; O -2.08 -0.65 1.53; O 1.10 -1.21 2.10; In 2.40 -0.73 -1.33; O -0.80 -2.67 -0.70; Ga 1.37 0.61 2.46; O -0.26 1.46 2.63; O -0.35 3.00 0.05; O 2.23 1.68 1.17; Zn 0.45 2.22 -2.20; O -1.87 -0.61 -2.53; O -2.97 1.18 -0.38; Ga -0.18 -0.49 -3.37", "H's_wavenumbers_cm⁻¹": [1612, 741, 573], "trapped_electrons'_Kohn–Sham_level_eV": {"r²SCAN": -0.71, "HSE06": -1.38, "DD-PBE0": -2.38, "HISS": -1.93, "HSE06, relaxed": -1.43}, "formation_energy_eV": {"r²SCAN": 4.02, "HSE06": 3.45, "DD-PBE0": 2.99, "HISS": 3.27, "HSE06, relaxed": 3.41}, "of_which_the_images'_correction_in_r²SCAN_eV": 0.12, "to_add_for_a_free_energy_eV": {"for its O, against 0.2 bar of O₂": {"100 °C": -0.4}, "for its H, against 0.05 bar of H₂": {"100 °C": 0.29}, "note": "Those two gases can't be in equilibrium together. In H₂, water sets a far lower potential for O, which wasn't calculated."}}], "level_(+1/−1)_from_the_conduction_edge_eV": {"r²SCAN": 0.47, "HSE06": 0.18, "DD-PBE0": -0.29, "HISS": -0.16, "HSE06, relaxed": 0.14}, "stable_charge_at_the_conduction_edge,_before_any_hop": {"r²SCAN": "+1", "HSE06": "+1", "DD-PBE0": "−1", "HISS": "−1", "HSE06, relaxed": "+1"}, "those_methods_agree_on_it": false, "formation_energy_of_this_site's_vacancy_with_no_H,_before_any_settling_elsewhere,_by_charge_eV": {"+2": {"r²SCAN": 3.51, "HSE06": 3.75, "DD-PBE0": 4.73, "HISS": 4.72, "HSE06, relaxed": 3.84}, "0": {"r²SCAN": 3.1, "HSE06": 2.78, "DD-PBE0": 2.83, "HISS": 3.07, "HSE06, relaxed": 2.78}}, "energy_of_filling_it_from_H₂,_for_each_H,_with_electrons_at_the_conduction_edge_eV": {"from charge 0 to +1": {"r²SCAN": -0.02, "HSE06": 0.31, "DD-PBE0": 0.74, "HISS": 0.52, "HSE06, relaxed": 0.34}, "from charge +2 to +1": {"r²SCAN": -0.43, "HSE06": -0.66, "DD-PBE0": -1.16, "HISS": -1.12, "HSE06, relaxed": -0.71}}, "note_on_the_runs": "A run of rough relaxations has up to four, with the time of all and the steps of the longest.", "run_times": ["rough r²SCAN relaxations of a search, in our DFT code, 12 runs (168 atoms): 52 to 415 s each on 8 vCPUs (AMD EPYC).", "relaxations with a learned potential, and not DFT, 2 runs (168 atoms): 6 to 8 s each on one shared H100.", "rough r²SCAN relaxations of a search, in our DFT code, 32 runs (168 atoms): 111 to 1,016 s each on 4 vCPUs (AMD EPYC, Intel Xeon).", "r²SCAN relaxation and single point, in our DFT code, 3 runs (168 atoms): 237 to 1,527 s each on 8 vCPUs (AMD EPYC, Intel Xeon).", "single points in HSE06, DD-PBE0, HISS, with the search for lower states, in our DFT code, 2 runs (168 atoms): 44 to 54 s each on one H200.", "HSE06 relaxation and single point, in our DFT code, 2 runs (168 atoms): 21 to 25 s each on one H200.", "r²SCAN force constants by finite differences, in our DFT code, 3 runs (168 atoms): 208 to 467 s each on 8 vCPUs (AMD EPYC, Intel Xeon).", "single points in HSE06, DD-PBE0, HISS, with the search for lower states, in our DFT code, 2 runs (168 atoms): 72 to 142 s each on one H100.", "HSE06 relaxation and single point, in our DFT code, 2 runs (168 atoms): 29 to 60 s each on one H100.", "the molecule O₂ in each method, in our DFT code (2 atoms): 68 s on one H200.", "the molecule H₂ in each method, in our DFT code (2 atoms): 68 s on one H200.", "rough r²SCAN relaxations of a search, in our DFT code (168 atoms): 8 s on one H200.", "r²SCAN relaxation and single point, in our DFT code (168 atoms): 15 s on one H200.", "single points in r²SCAN, HSE06, DD-PBE0, HISS, with the search for lower states, in our DFT code (168 atoms): 123 s on one H200.", "single points in HSE06, with the search for lower states, in our DFT code (168 atoms): 35 s on one H200."]}